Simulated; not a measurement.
{"formula": "ScPoBr", "space_group": "Pmmn", "property": "refractive index and optical absorption", "method": {"name": "r²SCAN with spin–orbit coupling, by independent particles, with the shift that would give HSE06's gap without the coupling, and without excitons, local fields or phonons", "program": "dft", "known_error": "In our tests it missed 15 measured gaps of compounds of Tl, Pb or Bi by 0.4 eV on average, mostly too low, and eight refractive indices were 4% too high."}, "notes": ["Each transition is smeared by 0.1 eV, which limits how well an onset is placed.", "The remaining notes are on the crystal's structure and ground state.", "Nearly all the compounds of Po from which the hull is built are copies of like elements' compounds, so a missing competing phase is likelier than usual.", "The ground state's two gaps alone don't show whether spin–orbit coupling has inverted the bands.", "Without spin–orbit coupling, the gap in r²SCAN+rVV10 of a compound of Pb, Bi or Po can be far wider than the real one, as it is in PbTe and Bi₂Te₃.", "With spin–orbit coupling a gap in r²SCAN+rVV10 is usually too narrow, unless the bands are inverted, so it needn't be nearer the real one than the gap without."], "caution": "Some of these results are doubtful; see the notes after them.", "values": {"refractive_index_at_long_wavelengths": 2.99, "electronic_permittivity": 8.96, "refractive_index_at_589_nm": 3.45, "refractive_index_at_589_nm_by_polarisation": {"along a": 3.16, "along b": 4.27, "along c": 2.9}, "birefringence_at_long_wavelengths": 0.806, "birefringence_at_589_nm": 1.376, "abbe_number": null, "onset_of_direct_absorption_at_1_per_μm_eV": 1.03, "onset_above_band_gap_eV": 0.54, "onset_of_direct_absorption_at_10_per_μm_eV": 1.81, "direct_absorption_at_589_nm_per_μm": 30, "efficiency_of_an_ideal_solar_cell_0.5_μm_thick_by_direct_absorption_percent": 9.9}, "structure": {"origin_choice": 2, "cell": {"a": 3.989, "b": 5.972, "c": 7.976}, "sites": [["Sc", "2a", 0.25, 0.25, 0.1394], ["Po", "2b", 0.25, 0.75, 0.1406], ["Br", "2b", 0.25, 0.75, 0.6371]], "relaxed_in": "r²SCAN+rVV10", "starting_structure": "a guess, made by putting other elements into another crystal's structure, with its cell estimated from like compounds, by learned potentials and a fit to DFT's volumes"}, "ground_state": {"method": "r²SCAN+rVV10", "program": "dft", "energy_above_hull_meV_per_atom": 32, "magnetic_order": "none"}, "notes_on_the_results": {"notes": ["Every transition is moved up by 0.41 eV, which without the coupling would make the least direct gap 1.01 eV, as in HSE06. The coupling narrows r²SCAN's least direct gap by 0.35 eV, to 0.25 eV, which the shift makes 0.65 eV. It narrows r²SCAN's band gap by 0.29 eV, and the same change turns the 0.78 eV in HSE06 into 0.48 eV.", "Direct absorption that is under 1 per μm, but can still matter in a thick piece, begins at the least direct gap of 0.65 eV.", "Some polarisation reaches 1 per μm at 1.00 eV, and at 1.57 eV all of them do, a spread of 0.57 eV. By axis, it is first reached at 1.00 eV along a, 1.01 eV along b and 1.57 eV along c.", "Up to 8 eV, the mean ε₂, smoothed by 0.1 eV, has peaks of 9.3 at 2.2 eV, 6.9 at 4.6 eV and 5.3 at 7.1 eV.", "Light of 589 nm lies above the direct gap, so the index there is the real part of a complex one, which we haven't tested and which can change fast with the wavelength. The mean index doesn't rise from 656 nm to 486, where it is 3.64 and 2.61, so it has no Abbe number.", "Sunlight (AM1.5G) offers 66.8 mA/cm² above the band gap of 0.48 eV, of which a film 500 nm thick on a mirror, with no reflection at its front, absorbs 48.4 by direct transitions. With only the radiative loss of a perfect absorber with that gap, a film's efficiency would be 9.9%. That is as uncertain as the absorption near the edge.", "Without the coupling, by the same functional and shift, absorption would reach 1 per μm at 1.33 eV, which is 0.55 eV above its band gap of 0.78 eV; the spread between polarisations would be 0.83 eV; at 589 nm the absorption would be 8.2 per μm and the index 3.48; a film's efficiency would be 16.1%.", "Local fields would lower the index and the absorption most for light polarised perpendicular to its layers. In our tests on four layered semiconductors, that index less the one within the layers was 0.2 to 0.6 too high, so a large birefringence may be half the real one, and a small one many times too small or of the wrong sign. The shift exceeds the unshifted direct gap with the coupling, so the strength of the absorption near the edge is uncertain."]}, "run_times": {"this_property": ["r²SCAN single point, 2 runs (6 atoms): 9 s (210 k-points) and 11 s (48 k-points) on 4 vCPUs (Intel Xeon).", "r²SCAN single point with band energies, 3 runs (6 atoms, 120 k-points): from 11 s (bands at 7 k-points) to 20 s (bands at 139 k-points) on 4 vCPUs (Intel Xeon), summing to 49 s.", "HSE06 single point with band energies (6 atoms, 108 k-points, bands at 4 k-points): 27 s on 16 vCPUs (Intel Xeon).", "r²SCAN+SOC single point with band energies (6 atoms, 90 k-points, with a search for the band edges over many further k-points): 96 s on 16 vCPUs (Intel Xeon).", "r²SCAN+SOC ground state and band symmetries (6 atoms, 192 k-points): 42 s on 16 vCPUs (Intel Xeon).", "r²SCAN+SOC single point with independent-particle optics (6 atoms, 250 k-points, 6,750-point k-mesh for the optics, 88 empty bands): 33 min on 32 vCPUs (Intel Xeon).", "r²SCAN single point with independent-particle optics (6 atoms, 250 k-points, 6,750-point k-mesh for the optics, 44 empty bands): 3.1 min on 16 vCPUs (Intel Xeon).", "r²SCAN single point with independent-particle optics (6 atoms, 200 k-points, 44 empty bands, k·p interpolation between the k-points): 4.8 min on 4 vCPUs (Intel Xeon).", "Together these used 20 vCPU-hours."]}}